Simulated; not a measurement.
{"formula": "LiCuNpO4", "space_group": "Imma", "property": "relaxed structure and formation energy", "method": {"name": "r²SCAN", "program": "dft", "known_error": "On compounds of Pa to Cm in our tests, with or without rVV10, it missed over 50 measured formation enthalpies by 0.07 to 0.08 eV per atom and 147 volumes by 2.2% on average."}, "notes": ["A learned potential took the relaxation's first steps, and DFT finished it. No distortion of lower symmetry was looked for, except any that an order of spins or orbitals brings, so the crystal may be unstable against one.", "The values with spin–orbit coupling rest on a further run, with no atom moved and the spins started along c. All the others leave it out. With Pa to Cm we haven't tested the coupling's effect on the formation energy against measurement, and it can differ much between functionals and between programs.", "The hull is built from a list of measured and predicted phases of these elements, in the same method. Most of those were relaxed by a learned potential and then loosely by DFT, which in a few left the potential's cell as it was.", "In our tests the cohesive energies of 22 transition metals missed by 0.4 eV per atom on average, and a compound carries its elements' errors in proportion.", "In our tests the cohesive energies of Th to Cm missed by up to 1 eV per atom.", "A label such as O1 counts that element's sites, in the structure's order.", "The formation energy is relative to bcc Li, fcc Cu, α-Np and O₂ molecules.", "Our list of phases has no other structure of this formula, so none was compared.", "r²SCAN binds monovalent Cu in oxides too weakly against divalent Cu and the metal, by about 0.1 eV for each Cu atom in our test against measurement. So it makes Cu₂O unstable against CuO and Cu, though the real one is stable.", "A partly filled 5f shell has several states in r²SCAN, and a calculation can end in one that is up to 0.1 eV per atom above the lowest, with another gap and another ranking of the magnetic orders.", "The moments on neptunium are the spins alone, without the orbital moment, which opposes the spin and is usually as large or larger. The real moments on neptunium, and their order, may be quite different, or they may vanish.", "Neptunium has no stable isotope, so this crystal is radioactive.", "Without a U, r²SCAN can turn an insulating oxide or halide with moments into a metal.", "r²SCAN can give a metal moments that are too large, or that the real one lacks, and can choose the wrong order."], "caution": "Some of these results are doubtful; see the notes after them.", "structure": {"cell": {"a": 6.159, "b": 7.233, "c": 7.979}, "sites": [["Li", "4e", 0, 0.25, 0.6127], ["Cu", "4c", 0.25, 0.25, 0.25], ["Np", "4a", 0, 0, 0], ["O", "8h", 0, 0.0359, 0.7702], ["O", "8i", 0.2209, 0.25, 0.0192]], "relaxed_in": "r²SCAN", "before_relaxation": {"source": "a calculated one from the Alexandria database", "space_group": "Imma", "cell": {"a": 6.269, "b": 7.241, "c": 8.085}, "sites": [["Li", "4e", 0, 0.25, 0.6114], ["Cu", "4c", 0.25, 0.25, 0.25], ["Np", "4a", 0, 0, 0], ["O", "8h", 0, 0.0356, 0.7694], ["O", "8i", 0.2185, 0.25, 0.0195]]}}, "values": {"formation_energy_eV_per_atom": -2.297, "energy_above_hull_meV_per_atom": 103, "cohesive_energy_eV_per_atom": 5.33, "band_gap_eV": 0.0, "states_at_fermi_level_per_eV_per_atom": 0.07, "unenhanced_sommerfeld_coefficient_mJ_per_K2_per_mol_of_atoms": 0.16, "density_g_per_cm3": 6.94, "volume_Å3_per_atom": 12.69, "magnetic_order": "ferromagnetic", "kind_of_order_is_decided_in_this_method": false, "net_moment_μB_per_formula_unit": 1.0, "formation_energy_with_spin_orbit_eV_per_atom": -2.321, "band_gap_with_spin_orbit_eV": 0.0, "states_at_fermi_level_with_spin_orbit_per_eV_per_atom": 0.14, "dimensions_of_bonding": 3, "is_polar": false, "nearest_neighbours_Å": {"Cu–O": 1.85, "Np–O": 1.85, "Li–O": 1.99}, "neighbours": {"Li": "4 O (2 at 1.99 and 2 at 2.02 Å) [LiO₄ tetrahedron, angles 102 to 117°]", "Cu": "6 O (2 at 1.85 and 4 at 2.58 Å, the nearest two 180° apart)", "Np": "6 O (2 at 1.85 and 4 at 2.27 Å, the nearest two 180° apart) [NpO₆ octahedron, uneven bonds, angles 74 to 106°]", "O1": "1 Np at 1.85 Å, 1 Li at 1.99 Å and 2 Cu at 2.58 Å", "O2": "1 Cu at 1.85 Å, 1 Li at 2.02 Å and 2 Np at 2.27 Å"}, "shortest_distances_of_other_pairs_Å": {"Cu–Cu": 3.08, "Cu–Np": 3.1, "Li–Cu": 3.28, "Li–Np": 3.58, "Np–Np": 3.62, "Li–Li": 3.78}, "lowest_mixture_of_other_formulas": [{"formula": "Li2NpO4", "space_group": "Pnma", "share_of_atoms": 0.5, "formation_energy_eV_per_atom": -2.779, "structure_is_by_analogy": true}, {"formula": "CuO", "space_group": "C2/c", "share_of_atoms": 0.286, "formation_energy_eV_per_atom": -0.771, "structure_is_from": "the Materials Project"}, {"formula": "NpO2", "space_group": "Fm-3m", "share_of_atoms": 0.214, "formation_energy_eV_per_atom": -3.689, "structure_is_from": "the Materials Project"}], "energy_above_that_mixture_meV_per_atom": 103}, "notes_on_the_results": {"notes": ["The states at the Fermi level are averaged over about 0.1 eV. Its bands overlap so little that this average may be what gives it most of them, so they and the Sommerfeld coefficient are only rough.", "Through its 4 O, Li shares corners with 6 Cu and 6 Np. Through its 6 O, Cu shares edges with 2 Cu and 4 Np, and corners with 6 Li. Through its 6 O, Np shares edges with 4 Cu and 2 Np, and corners with 6 Li.", "The magnetic order is undecided, since the lowest states are too close to rank with confidence.", "Any gap is under 0.05 eV, as the valence and conduction bands touch or nearly do. r²SCAN puts the filled 5f levels of neptunium too high and the empty ones too low, which can close a gap, and then makes its magnetic order unreliable.", "With spin–orbit coupling any gap is at most 0.02 eV."]}, "run_times": {"relaxation_and_ground_state": ["The learned potential PET-OMat, first guess at the structure, which DFT may not use (14 atoms): 10 s on 4 vCPUs (AMD EPYC).", "r²SCAN single point, 7 runs (14 atoms): from 24 s (96 k-points, light settings) to 54 s (128 k-points, spin-polarised, light settings) on 4 vCPUs (Intel Xeon), summing to 5.0 min.", "r²SCAN single point, 24 runs (spin-polarised): from 15 s (14 atoms, 96 k-points, light settings) to 3.4 min (28 atoms, 256 k-points) on 16 vCPUs, summing to 33 min.", "r²SCAN relaxation, 2 runs (spin-polarised): 89 s (14 atoms, 6×6×6 k-mesh, 8 steps) and 9.1 min (28 atoms, 256 k-points, 6 steps) on 16 vCPUs (Intel Xeon).", "r²SCAN single point with band energies, 4 runs (14 atoms, 8×8×8 k-mesh, spin-polarised): from 39 s (bands at 4 k-points) to 2.0 min (bands at 661 k-points) on 16 vCPUs (Intel Xeon), summing to 4.5 min.", "r²SCAN single point with density of states (14 atoms, 5×5×5 k-mesh, 10×10×10 k-mesh for the density of states, spin-polarised): 40 s on 16 vCPUs (Intel Xeon).", "r²SCAN+SOC single point with density of states (14 atoms, 5×5×5 k-mesh, 10×10×10 k-mesh for the density of states): 3.9 min on 16 vCPUs (Intel Xeon).", "r²SCAN+SOC single point with band energies (14 atoms, 5×5×5 k-mesh, bands at 18 k-points): 3.8 min on 16 vCPUs (Intel Xeon).", "Together these used 15 vCPU-hours."]}}